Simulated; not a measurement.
{"formula": "CdInPS", "space_group": "R3m", "property": "core-level binding energy in X-ray photoemission", "of": {"line": "S 2p3/2"}, "method": {"name": "HSE06 without the valence electrons' spin–orbit coupling, with a core electron taken out of one atom in a supercell of 48 atoms, and the valence electrons relaxed (ΔSCF)", "program": "dft", "known_error": "In our tests without moments, this calculation in HSE06 missed 25 measured lines of B to Ti by 0.45 eV on average, mostly on the low side."}, "notes": ["The hole leaves the supercell charged. The DFT code adds 0.26 eV for its periodic images, with the electrons' permittivity of 7.1 to 7.5 that it gives in r²SCAN.", "Counted from the valence band's top, an energy tells as much of that top as of the atom's charge, and a spectrum that is counted from the Fermi level would lie higher.", "The energies are the calculation's own, with no measured line to set their scale. In the supercell, the DFT code's search for a lower state of the electrons was off. Satellites, vibrations and surfaces are left out.", "The remaining notes are on the crystal's structure and ground state.", "The gap in r²SCAN+rVV10 is typically 20 to 30% too narrow, by our tests."], "structure": {"cell": {"a": 4.148, "c": 20.371}, "sites": [["Cd", "3a", 0, 0, 0], ["In", "3a", 0, 0, 0.4966], ["P", "3a", 0, 0, 0.1242], ["S", "3a", 0, 0, 0.6208]], "relaxed_in": "r²SCAN+rVV10", "starting_structure": "a calculated one, made by putting other elements into a structure from the Materials Project or the Crystallography Open Database and relaxing it with the learned potential PET-OMat"}, "values": {"binding_energy_from_the_valence_band_top_eV": 160.65, "counted_from": "the valence band's top"}, "ground_state": {"method": "r²SCAN+rVV10", "program": "dft", "energy_above_hull_meV_per_atom": 12, "magnetic_order": "none"}, "notes_on_the_results": {"notes": ["The same calculation in plain r²SCAN gives 162.95 eV. Part of that difference is the core's own, and alike in all of the element's crystals."]}, "run_times": {"this_property": ["HSE06 single point (4 atoms, 96 k-points): 18 s on 16 vCPUs (AMD EPYC).", "r²SCAN DFPT permittivity and Born charges with their ground state (4 atoms, 392 k-points, 1,323-point k-mesh for the density and further k-points of its own for the field's response): 31 s on 16 vCPUs (AMD EPYC).", "pydefect, image-charge correction: 2 s on 4 vCPUs (AMD EPYC).", "HSE06 ΔSCF core-level binding energy from a ground state and a spin-polarised core-hole run (48 atoms, 8 k-points): 23 min on 32 vCPUs (AMD EPYC).", "r²SCAN+rVV10 single point (4 atoms, 96 k-points): 8 s on 4 vCPUs (AMD EPYC).", "r²SCAN single point (4 atoms, 96 k-points): 9 s on 4 vCPUs (AMD EPYC).", "r²SCAN ΔSCF core-level binding energy from a ground state and a spin-polarised core-hole run (48 atoms, 8 k-points): 2.2 min on 16 vCPUs (AMD EPYC).", "Together these used 13 vCPU-hours."]}}